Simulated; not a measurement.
{"formula": "Zr6CoZn", "space_group": "I4/mmm", "property": "optical response and colour of a metal", "method": {"name": "r²SCAN", "program": "dft", "known_error": "In our tests on 21 metals, its reflectance near 633 nm missed the measured one by 4 percentage points in the median, but by 19 to 28 in copper, TiN and AuAl₂, and in an earlier test by 38 in VN."}, "notes": ["The spectrum is that of independent particles, without local fields or spin–orbit coupling. The free electrons' damping isn't calculated, but taken as 0.1 eV. The transitions between bands are smeared by 0.1 eV, and their lifetimes, which would smooth peaks and dips, are left out.", "A reflectance is a flat surface's at normal incidence, and the colour is that of its mirror reflection in daylight. They and ε are means over polarisations. The film is free-standing and has that mean ε, and the sunlight is AM1.5G. The sphere is far smaller than the wavelength, and a value for a range is a mean over photon energy.", "These are the figures of the magnetic order that is given, and can change much with that order. The plasma energy and colour can be far off if the moments are false.", "The lowest plasmon is taken as the first energy at which ε₁ rises through zero with an ε₂ under 2, or under 5 if that zero is sharp. The strongest peak of energy loss can lie far higher. Over 8 eV ε₁ often grazes zero, so the plasmon can be many eV wide, and another zero could have counted. Its energy hasn't been tested against measurement.", "The remaining notes are on the crystal's structure and ground state.", "r²SCAN puts the magnetic metals Cr, Fe and Co too low in energy beside many of their compounds, so one that has been made can seem unstable, most of all where that element is among its competing phases.", "r²SCAN can give a metal moments that are too large, or that the real one lacks, and can choose the wrong order."], "caution": "The crystal's structure or ground state is in some doubt; see the notes after the results.", "structure": {"cell": {"a": 4.581, "c": 15.573}, "sites": [["Zr", "4e", 0, 0, 0.25], ["Zr", "8g", 0, 0.5, 0.1086], ["Co", "2a", 0, 0, 0], ["Zn", "2b", 0, 0, 0.5]], "relaxed_in": "r²SCAN", "starting_structure": "a calculated one from the Alexandria database"}, "values": {"unscreened_plasma_energy_of_free_electrons_eV": 3.5, "least_unscreened_plasma_energy_over_polarisations_eV": 2.57, "polarisation_of_plasmon_and_onset": "across c", "lowest_plasmon_eV": 16.3, "interband_onset_eV": null, "reflectance_percent": {"450 nm": 53, "550 nm": 56, "633 nm": 60, "650 nm": 60}, "permittivity_at_633_nm": {"ε1": -4.4, "ε2": 23}, "interband_ε2": {"0.5 eV": 71, "0.75 eV": 57, "1 eV": 45, "1.25 eV": 35, "1.5 eV": 28, "2 eV": 22, "3 eV": 16, "5 eV": 9.0}, "plasmonic_quality_−ε1/ε2_at_633_nm": 0.19, "colour_CIELAB": {"L*": 80, "a*": 2, "b*": 3, "C*": 4}, "sunlight_absorbed_by_an_opaque_piece_percent": 39, "daylight_through_a_10_nm_film_percent": 23, "width_of_hyperbolic_range_eV": 0.0, "absorption_of_a_small_sphere_in_water_um2_per_um3": {"400 to 700 nm": 14, "700 to 1350 nm": 4.5}, "mean_interband_ε2_from_800_to_2500_nm": 45}, "ground_state": {"method": "r²SCAN", "program": "dft", "energy_above_hull_meV_per_atom": 43, "magnetic_order": "ferromagnetic", "kind_of_order_is_decided_in_this_method": false}, "notes_on_the_results": {"notes": ["The free electrons' plasma energy is 3.50 eV (3.9 across c and 2.6 along c). The plasmon is given for light polarised across c, where the crystal conducts best. With the transitions between bands, the lowest plasmon lies at 16.30 eV, where that polarisation's ε₁ rises through zero and ε₂, with the free electrons' part, is 0.45.", "For light polarised across c, the ε₂ of the transitions between bands is already over 1 at 0.3 eV, the lowest energy that is looked at, so no onset is given. A clear window, in which it stays under 1 just above the plasmon, is looked for only where the plasmon lies under 5 eV.", "At 633 nm, depending on the polarisation, it reflects 58% across c and 62% along c, a contrast of 3 points by the unrounded values.", "The absorption of a small sphere of it in water has no strong, clear peak between 0.5 and 5 eV, but rises to 60 μm² per μm³ by 5 eV. The sphere's plasmon needs ε₁ near −3.5 and a small ε₂.", "The remaining notes are on the crystal's structure and ground state.", "The magnetic order is undecided, since the lowest states are too close to rank with confidence."]}, "run_times": {"this_property": ["r²SCAN single point with independent-particle optics (8 atoms, 576 k-points, 137 bands, k·p interpolation between the k-points, spin-polarised): 2.9 min on 4 vCPUs (AMD EPYC)."]}}